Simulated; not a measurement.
{"formula": "Ga2GeO4", "space_group": "Ama2", "property": "vacancy", "of": {"defect": "Ge vacancy", "charge": 0}, "method": {"name": "r²SCAN supercell, relaxed in a fixed cell", "program": "dft", "known_error": "In 25 pure metals the vacancy's energy was 0.3 eV from the measured one on average and up to 1.1 eV off, and five vacancies other than O's in compounds with a gap were 0.2 to 1.1 eV too low; no alloy or metallic compound was checked, and of magnetic compounds only two oxides, whose O vacancies were 0.3 and 0.9 eV too high."}, "notes": ["Only the neutral defect was calculated, though in a crystal with a gap a charged one may cost less.", "The remaining notes are on the crystal's structure and ground state.", "The gap in r²SCAN is typically 20 to 30% too narrow, by our tests."], "structure": {"cell": {"a": 8.284, "b": 9.78, "c": 5.077}, "sites": [["Ga", "8c", 0.0505, 0.1667, 0], ["Ge", "4b", 0.25, 0.0807, 0.4879], ["O", "4a", 0, 0, 0.1148], ["O", "4b", 0.25, 0.1902, 0.1768], ["O", "8c", 0.0786, 0.1971, 0.6438]], "relaxed_in": "r²SCAN", "starting_structure": "a guess, made by putting other elements into another crystal's structure, and relaxing or resizing it with learned potentials"}, "values": {"formation_energy_with_its_atom_put_in_its_element_eV": null, "element_as": null, "change_of_net_moment_muB": null}, "ground_state": {"method": "r²SCAN", "program": "dft", "energy_above_hull_meV_per_atom": 124, "magnetic_order": "none"}, "notes_on_the_results": {"notes": ["Its energy isn't settled. Of the 74 atoms over 5.1 Å away, it moves 1 by more than the 0.5 Å that is allowed. The largest such move is Ge's 1.31 Å, so the supercell may be too small for it, or the crystal unstable. In a supercell of 112 atoms that repeats every 12.8 Å, the calculation gave 3.93 eV for the vacancy, against Ge (space group Fd-3m). A lone vacancy's energy in this crystal may be very different, so nothing here counts as a value. A learned potential (PET-OMat) gave DFT its first guess. Two further starting structures for DFT had a new bond between two of the vacancy's anions. Those gave no clearly lower form."]}, "run_times": {"this_property": ["The learned potential PET-OMat, relaxations of a supercell with a vacancy (111 atoms, 1 defect position): 1.8 min on 16 vCPUs (AMD EPYC).", "r²SCAN relaxation in a fixed cell, 5 runs (4 k-points): from 76 s (111 atoms, 21 steps) to 2.9 min (111 atoms, 26 steps) on 16 vCPUs, summing to 9.3 min.", "r²SCAN single point, 11 runs (111 atoms): from 23 s (4 k-points, spin-polarised) to 2.5 min (16 k-points) on 16 vCPUs, summing to 10 min.", "r²SCAN single point, 2 runs (14 atoms): 15 s (32 k-points) and 19 s (128 k-points) on 4 vCPUs (Intel Xeon).", "Together these used 5.7 vCPU-hours.", "Its runs, timed or not, include those on the perfect crystal, but not any shared ones behind its element's energy."]}}